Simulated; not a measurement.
{"material": "PdPb₂ on Si(001)", "family": "metallic compounds on silicon and germanium", "design": {"semiconductor": "Si", "face": "(001)", "contact": "PdPb2"}, "name": "PdPb₂ on Si(001)", "semiconductor": "Si", "semiconductor_face": "(001)", "contact": "PdPb2", "contact_structure": "relaxed from COD 1524520", "contact_space_group": "I4/mcm", "spin": "none, so any magnetic order is left out", "terminating_element": null, "segregated_element": null, "method": "Periodic cells of alternating semiconductor and contact, each with two interfaces and its own orientation of the contact, which takes the strain. The learned potential PET-MAD chose each cell's endings and arrangement. Our DFT code then relaxed all but the semiconductor's middle in r²SCAN (PAW, 480 eV). A barrier joins r²SCAN's Fermi level to the bulk's HSE06 band edges through the electrostatic potential in that middle, with spin–orbit coupling in the valence edge. It and the interface energy are means of the cell's two interfaces. The interface energy is against the bulk semiconductor and the strained contact, whose strain energy is the learned potential's, at the chemical potentials given, which are in the middle of any range that is left free, and against the pure element for any added atoms. That with no reservoir has each cell at the potentials that favour it least, of those that the two crystals allow. A relaxation has settled once its forces are under 0.12 eV/Å and the next step promises under 0.03 eV, or once they are under 0.35 eV/Å and two steps have gained under 0.03 eV.", "check_against_measurements": {"summary": "This method failed its comparison with measurements on such contacts. Against published barriers of 12 compound contacts on Si and Ge, half of them sputtered nitrides and most with one reading, it was 0.30 eV off (root mean square). The difference between two contacts was 0.36 eV off, which is worse than the 0.26 eV of predicting none, and had the right sign in only 7 of 18 pairs that differ by 0.2 eV or more. Three of the nitrides, including the worst miss, had an amorphous layer at the interface, which the calculation lacks, but it fails without them too. SiGe and interface energies are unchecked. So these values are this method's, and aren't known to be a real contact's.", "properties": {}}, "notes": ["every interface is clean and at 0 K; the search lets the outer 3 to 4 Å of each crystal mix, which for a reactive metal can take up most or all of the contact, as that may be only 11 Å thick", "the search is short and can miss the lowest arrangement, and the barriers have no image lowering or band bending", "the k-mesh is shifted to leave out the zone's centre, so states at a band's very edge aren't sampled; a negative barrier means that the Fermi level lies in the band, and its size is rough", "VASP supplied the band edges' small steps from the k-mesh to the true extrema, and the spin–orbit shift"], "electron_barrier_eV": 0.66, "hole_barrier_eV": 0.46, "hse06_band_gap_eV": 1.12, "interface_energy_J_per_m2": 0.54, "interface_energy_with_no_reservoir_J_per_m2": 0.72, "values_are": "means over the cells", "cells_without_a_result": 0, "barrier_standard_error_eV": 0.08, "barrier_standard_error_is": "from the 0.14 eV by which such a contact's cells usually scatter", "chemical_potentials_against_the_elements_eV": {"Si": 0.0, "Pd": -0.33, "Pb": -0.17}, "cells": [{"contact_face": "(100)", "contact_strains_percent": [2.5, -6.0], "area_angstrom2": 118.4, "formula": "Pb48Pd32Si128", "electron_barrier_eV": 0.61, "hole_barrier_eV": 0.51, "interface_energy_J_per_m2": 0.55, "k_mesh": [4, 2, 1], "largest_force_eV_per_angstrom": 0.059, "relaxation_settled": true, "thickest_mixed_layer_angstrom": 0.0, "contact_atoms": 80, "contact_atoms_over_3.6_angstrom_from_the_semiconductors": 54, "structure_from_the_learned_potential": {"lattice_angstrom": [[-3.846, 7.693, 0.0], [-11.539, -7.693, 0.0], [-3.502, 1.835, 37.306]], "species": ["Pb", "Pb", "Pb", "Pb", "Pb", "Pb", "Pb", "Pb", "Pb", "Pb", "Pb", "Pd", "Pd", "Pb", "Pd", "Pd", "Pd", "Pd", "Pd", "Si", "Si", "Si", "Si", "Si", "Si", "Si", "Si", "Si", "Si", "Si", "Si", "Si", "Si", "Si", "Si", "Si", "Si", "Si", "Si", "Si", "Si", "Si", "Si", "Si", "Si", "Si", "Si", "Si", "Si", "Si", "Si", "Si", "Si", "Si", "Si", "Si", "Si", "Si", "Si", "Si", "Si", "Si", "Si", "Si", "Si", "Si", "Si", "Si", "Si", "Si", "Si", "Si", "Si", "Si", "Si", "Si", "Si", "Si", "Si", "Si", "Si", "Si", "Si", "Si", "Si", "Si", "Si", "Si", "Si", "Si", "Si", "Si", "Si", "Si", "Si", "Si", "Si", "Si", "Si", "Si", "Si", "Si", "Si", "Si", "Si", "Si", "Si", "Si", "Si", "Si", "Si", "Si", "Si", "Si", "Si", "Si", "Si", "Si", "Si", "Si", "Si", "Si", "Si", "Si", "Si", "Si", "Si", "Si", "Si", "Si", "Si", "Si", "Si", "Si", "Si", "Si", "Si", "Si", "Si", "Si", "Si", "Si", "Si", "Si", "Si", "Si", "Si", "Pd", "Pd", "Pd", "Pd", "Pd", "Pb", "Pd", "Pd", "Pb", "Pb", "Pb", "Pb", "Pb", "Pb", "Pb", "Pb", "Pb", "Pb", "Pb", "Pd", "Pd", "Pd", "Pd", "Pd", "Pd", "Pb", "Pb", "Pb", "Pb", "Pb", "Pb", "Pb", "Pb", "Pb", "Pb", "Pb", "Pb", "Pd", "Pd", "Pd", "Pd", "Pd", "Pd", "Pb", "Pb", "Pb", "Pb", "Pb", "Pb", "Pb", "Pb", "Pb", "Pb", "Pb", "Pb", "Pd", "Pd", "Pd", "Pd", "Pd", "Pd"], "cartesian_positions_angstrom": [[-3.593, 6.023, -14.25], [-12.15, -5.811, -14.19], [-5.944, 1.027, -13.918], [-9.713, -1.009, -13.923], [-8.803, -4.224, -13.721], [-6.948, 4.214, -13.727], [-2.869, -0.168, -12.788], [-6.166, -2.212, -12.618], [-12.696, -0.023, -12.749], [-9.773, 2.068, -12.457], [-3.512, 3.321, -12.512], [-0.086, 0.054, -12.119], [-7.774, 0.042, -12.062], [-11.919, -3.733, -11.701], [-9.544, -2.216, -11.301], [-5.57, 5.297, -11.307], [-5.812, 2.265, -11.274], [-9.646, -5.382, -11.233], [-8.086, 4.027, -11.148], [-3.905, 1.098, -10.241], [-11.464, -1.147, -10.178], [-11.528, 1.295, -10.149], [-3.8, 6.438, -10.121], [-3.8, -1.438, -10.139], [-11.557, -6.425, -10.057], [-7.733, 1.418, -10.069], [-7.699, -1.149, -10.016], [-5.76, -1.874, -8.896], [-2.008, 1.825, -8.953], [-13.393, -1.832, -8.948], [-9.659, 1.886, -8.838], [-9.611, -1.859, -8.824], [-5.746, 1.852, -8.832], [-9.611, -5.815, -8.806], [-5.721, 5.818, -8.821], [-1.937, 3.843, -7.649], [-5.793, -3.828, -7.554], [-9.62, -3.834, -7.518], [-5.738, 3.837, -7.529], [-5.751, -0.025, -7.423], [-13.444, -0.024, -7.427], [-1.926, 0.022, -7.43], [-9.617, 0.022, -7.405], [-3.839, -0.002, -6.081], [-3.818, 3.851, -6.165], [-15.382, 0.002, -6.098], [-11.571, -3.851, -6.18], [-11.538, -0.002, -6.075], [-7.697, -3.841, -6.142], [-7.682, -0.0, -6.088], [-7.691, 3.845, -6.168], [-3.846, 1.923, -4.76], [-3.846, 5.77, -4.76], [-11.539, -5.77, -4.76], [-11.539, -1.923, -4.76], [-11.539, 1.923, -4.76], [-7.693, -1.923, -4.76], [-7.693, 1.923, -4.76], [-3.846, -1.923, -4.76], [-5.77, 5.77, -3.4], [-1.923, 1.923, -3.4], [-13.462, -1.923, -3.4], [-9.616, -5.77, -3.4], [-9.616, -1.923, -3.4], [-9.616, 1.923, -3.4], [-5.77, -1.923, -3.4], [-5.77, 1.923, -3.4], [-1.923, 0.0, -2.04], [-1.923, 3.846, -2.04], [-13.462, 0.0, -2.04], [-9.616, -3.846, -2.04], [-9.616, 0.0, -2.04], [-9.616, 3.846, -2.04], [-5.77, 0.0, -2.04], [-5.77, 3.846, -2.04], [-3.846, 3.846, -0.68], [-15.386, 0.0, -0.68], [-11.539, -3.846, -0.68], [-11.539, 0.0, -0.68], [-7.693, -3.846, -0.68], [-7.693, 0.0, -0.68], [-7.693, 3.846, -0.68], [-3.846, 0.0, -0.68], [-3.846, 5.77, 0.68], [-11.539, -5.77, 0.68], [-11.539, -1.923, 0.68], [-11.539, 1.923, 0.68], [-7.693, -1.923, 0.68], [-7.693, 1.923, 0.68], [-3.846, -1.923, 0.68], [-3.846, 1.923, 0.68], [-1.923, 1.923, 2.04], [-13.462, -1.923, 2.04], [-9.616, -5.77, 2.04], [-9.616, -1.923, 2.04], [-9.616, 1.923, 2.04], [-5.77, -1.923, 2.04], [-5.77, 1.923, 2.04], [-5.77, 5.77, 2.04], [-1.923, 3.846, 3.4], [-13.462, 0.0, 3.4], [-9.616, -3.846, 3.4], [-9.616, 0.0, 3.4], [-9.616, 3.846, 3.4], [-5.77, 0.0, 3.4], [-5.77, 3.846, 3.4], [-1.923, 0.0, 3.4], [-3.846, 7.693, 4.76], [-11.539, -3.846, 4.76], [-11.539, 0.0, 4.76], [-7.693, -3.846, 4.76], [-7.693, 0.0, 4.76], [-7.693, 3.846, 4.76], [-3.846, 0.0, 4.76], [-3.846, 3.846, 4.76], [-11.539, -5.767, 6.074], [-11.508, -1.919, 6.182], [-11.544, 1.921, 6.097], [-7.72, -1.928, 6.166], [-7.701, 1.925, 6.078], [-3.848, -1.922, 6.168], [-3.858, 1.923, 6.086], [-3.845, 5.764, 6.144], [-1.921, 1.902, 7.402], [-5.79, 1.947, 7.418], [-9.613, 1.902, 7.427], [-9.635, -5.745, 7.428], [-5.8, -1.914, 7.527], [-13.461, -1.933, 7.518], [-5.748, 5.752, 7.557], [-9.601, -1.918, 7.651], [-5.818, -3.895, 8.82], [-13.468, 0.047, 8.811], [-5.794, 0.07, 8.828], [-1.93, 3.78, 8.822], [-1.88, 0.04, 8.838], [-5.778, 3.792, 8.89], [-9.686, -3.938, 8.949], [-9.532, 0.102, 8.953], [-3.842, 3.067, 10.014], [-3.81, 0.504, 10.069], [-11.518, 0.659, 10.064], [-7.738, -4.515, 10.119], [-7.737, 3.367, 10.138], [-11.554, -7.07, 10.159], [-11.616, -4.625, 10.175], [-7.636, 0.829, 10.238], [-3.465, -2.089, 11.148], [-13.426, -0.375, 11.237], [-5.736, -0.331, 11.273], [-5.972, -3.369, 11.303], [-13.539, -3.561, 11.297], [-11.181, -2.052, 11.739], [-3.778, 1.885, 12.06], [-11.461, 1.876, 12.121], [-8.035, -1.428, 12.467], [-1.78, -0.139, 12.456], [-5.394, 4.136, 12.614], [-10.389, -5.737, 12.751], [-8.676, 2.087, 12.781], [-4.614, -2.292, 13.725], [-14.296, -1.544, 13.718], [-1.845, 2.936, 13.926], [-5.612, 0.896, 13.918], [-10.933, 0.053, 14.195], [-7.948, -4.098, 14.26], [-10.698, -4.509, 15.353], [-8.175, 0.562, 15.215], [-5.544, 5.771, 14.99], [-0.406, 0.645, 15.037], [-9.4, -1.98, 15.341], [-6.97, 3.201, 15.036], [-13.048, 0.988, 16.344], [-6.623, -1.587, 16.293], [-4.117, 3.552, 16.121], [-12.271, -2.34, 16.238], [-9.66, 2.748, 16.385], [-3.266, 0.243, 16.056], [-3.899, 6.604, 17.378], [-9.047, -3.65, 17.675], [-6.479, 1.512, 17.478], [-12.44, -5.428, 17.503], [-9.841, -0.295, 17.646], [-7.282, 4.894, 17.374], [-12.623, -0.694, 18.685], [-6.261, -3.238, 18.72], [-3.681, 1.893, 18.499], [-2.417, 4.471, 18.624], [-11.36, 1.884, 18.808], [-4.935, -0.678, 18.591], [-11.156, -2.838, 19.923], [-8.573, 2.26, 19.833], [-2.159, -0.273, 19.628], [-10.299, -6.189, 19.803], [-7.764, -1.127, 19.935], [-5.203, 4.06, 19.663], [-2.005, 2.782, 20.961], [-10.94, 0.212, 21.184], [-4.583, -2.334, 21.016], [-14.315, -1.582, 21.064], [-7.935, -4.173, 21.248], [-5.384, 1.02, 20.93], [-10.787, -4.563, 22.277], [-8.07, 0.572, 22.267], [-5.634, 5.754, 21.959], [-0.501, 0.593, 21.954], [-9.494, -1.998, 22.312], [-6.873, 3.219, 22.107]]}, "structure_relaxed_in_r2scan": {"lattice_angstrom": [[-3.846, 7.693, 0.0], [-11.539, -7.693, 0.0], [-3.489, 1.818, 37.282]], "species": ["Pb", "Pb", "Pb", "Pb", "Pb", "Pb", "Pb", "Pb", "Pb", "Pb", "Pb", "Pd", "Pd", "Pb", "Pd", "Pd", "Pd", "Pd", "Pd", "Si", "Si", "Si", "Si", "Si", "Si", "Si", "Si", "Si", "Si", "Si", "Si", "Si", "Si", "Si", "Si", "Si", "Si", "Si", "Si", "Si", "Si", "Si", "Si", "Si", "Si", "Si", "Si", "Si", "Si", "Si", "Si", "Si", "Si", "Si", "Si", "Si", "Si", "Si", "Si", "Si", "Si", "Si", "Si", "Si", "Si", "Si", "Si", "Si", "Si", "Si", "Si", "Si", "Si", "Si", "Si", "Si", "Si", "Si", "Si", "Si", "Si", "Si", "Si", "Si", "Si", "Si", "Si", "Si", "Si", "Si", "Si", "Si", "Si", "Si", "Si", "Si", "Si", "Si", "Si", "Si", "Si", "Si", "Si", "Si", "Si", "Si", "Si", "Si", "Si", "Si", "Si", "Si", "Si", "Si", "Si", "Si", "Si", "Si", "Si", "Si", "Si", "Si", "Si", "Si", "Si", "Si", "Si", "Si", "Si", "Si", "Si", "Si", "Si", "Si", "Si", "Si", "Si", "Si", "Si", "Si", "Si", "Si", "Si", "Si", "Si", "Si", "Si", "Pd", "Pd", "Pd", "Pd", "Pd", "Pb", "Pd", "Pd", "Pb", "Pb", "Pb", "Pb", "Pb", "Pb", "Pb", "Pb", "Pb", "Pb", "Pb", "Pd", "Pd", "Pd", "Pd", "Pd", "Pd", "Pb", "Pb", "Pb", "Pb", "Pb", "Pb", "Pb", "Pb", "Pb", "Pb", "Pb", "Pb", "Pd", "Pd", "Pd", "Pd", "Pd", "Pd", "Pb", "Pb", "Pb", "Pb", "Pb", "Pb", "Pb", "Pb", "Pb", "Pb", "Pb", "Pb", "Pd", "Pd", "Pd", "Pd", "Pd", "Pd"], "cartesian_positions_angstrom": [[-3.623, 6.042, -14.274], [-12.164, -5.767, -14.164], [-5.933, 1.026, -13.924], [-9.749, -0.977, -13.895], [-8.792, -4.235, -13.724], [-6.947, 4.257, -13.746], [-2.869, -0.119, -12.807], [-6.102, -2.192, -12.58], [-12.706, -0.025, -12.768], [-9.769, 2.105, -12.469], [-3.509, 3.387, -12.416], [-0.072, 0.055, -12.108], [-7.796, 0.038, -12.053], [-11.91, -3.744, -11.695], [-9.59, -2.19, -11.268], [-5.528, 5.326, -11.329], [-5.757, 2.187, -11.259], [-9.645, -5.409, -11.227], [-8.004, 3.999, -11.114], [-3.906, 1.029, -10.196], [-11.477, -1.112, -10.148], [-11.533, 1.309, -10.12], [-3.808, 6.456, -10.088], [-3.818, -1.472, -10.116], [-11.543, -6.437, -10.03], [-7.736, 1.426, -10.071], [-7.698, -1.133, -10.004], [-5.78, -1.864, -8.861], [-2.009, 1.813, -8.957], [-13.398, -1.834, -8.941], [-9.654, 1.885, -8.824], [-9.617, -1.864, -8.818], [-5.752, 1.854, -8.821], [-9.608, -5.805, -8.787], [-5.725, 5.785, -8.827], [-1.939, 3.836, -7.641], [-5.799, -3.83, -7.543], [-9.626, -3.833, -7.507], [-5.741, 3.826, -7.522], [-5.76, -0.021, -7.407], [-13.443, -0.023, -7.423], [-1.925, 0.006, -7.441], [-9.62, 0.024, -7.402], [-3.836, -0.002, -6.084], [-3.82, 3.851, -6.163], [-15.383, 0.0, -6.103], [-11.576, -3.852, -6.175], [-11.538, -0.005, -6.074], [-7.699, -3.841, -6.138], [-7.688, 0.0, -6.084], [-7.695, 3.845, -6.166], [-3.846, 1.923, -4.76], [-3.846, 5.77, -4.76], [-11.539, -5.77, -4.76], [-11.539, -1.923, -4.76], [-11.539, 1.923, -4.76], [-7.693, -1.923, -4.76], [-7.693, 1.923, -4.76], [-3.846, -1.923, -4.76], [-5.77, 5.77, -3.4], [-1.923, 1.923, -3.4], [-13.462, -1.923, -3.4], [-9.616, -5.77, -3.4], [-9.616, -1.923, -3.4], [-9.616, 1.923, -3.4], [-5.77, -1.923, -3.4], [-5.77, 1.923, -3.4], [-1.923, 0.0, -2.04], [-1.923, 3.846, -2.04], [-13.462, 0.0, -2.04], [-9.616, -3.846, -2.04], [-9.616, 0.0, -2.04], [-9.616, 3.846, -2.04], [-5.77, 0.0, -2.04], [-5.77, 3.846, -2.04], [-3.846, 3.846, -0.68], [-15.386, 0.0, -0.68], [-11.539, -3.846, -0.68], [-11.539, 0.0, -0.68], [-7.693, -3.846, -0.68], [-7.693, 0.0, -0.68], [-7.693, 3.846, -0.68], [-3.846, 0.0, -0.68], [-3.846, 5.77, 0.68], [-11.539, -5.77, 0.68], [-11.539, -1.923, 0.68], [-11.539, 1.923, 0.68], [-7.693, -1.923, 0.68], [-7.693, 1.923, 0.68], [-3.846, -1.923, 0.68], [-3.846, 1.923, 0.68], [-1.923, 1.923, 2.04], [-13.462, -1.923, 2.04], [-9.616, -5.77, 2.04], [-9.616, -1.923, 2.04], [-9.616, 1.923, 2.04], [-5.77, -1.923, 2.04], [-5.77, 1.923, 2.04], [-5.77, 5.77, 2.04], [-1.923, 3.846, 3.4], [-13.462, 0.0, 3.4], [-9.616, -3.846, 3.4], [-9.616, 0.0, 3.4], [-9.616, 3.846, 3.4], [-5.77, 0.0, 3.4], [-5.77, 3.846, 3.4], [-1.923, 0.0, 3.4], [-3.846, 7.693, 4.76], [-11.539, -3.846, 4.76], [-11.539, 0.0, 4.76], [-7.693, -3.846, 4.76], [-7.693, 0.0, 4.76], [-7.693, 3.846, 4.76], [-3.846, 0.0, 4.76], [-3.846, 3.846, 4.76], [-11.541, -5.765, 6.075], [-11.506, -1.917, 6.177], [-11.543, 1.923, 6.104], [-7.721, -1.927, 6.164], [-7.703, 1.925, 6.084], [-3.843, -1.921, 6.167], [-3.852, 1.923, 6.085], [-3.841, 5.764, 6.139], [-1.921, 1.899, 7.404], [-5.78, 1.944, 7.408], [-9.614, 1.918, 7.442], [-9.637, -5.747, 7.425], [-5.798, -1.903, 7.522], [-13.455, -1.935, 7.51], [-5.74, 5.754, 7.546], [-9.603, -1.91, 7.642], [-5.815, -3.862, 8.828], [-13.471, 0.036, 8.794], [-5.788, 0.069, 8.824], [-1.924, 3.788, 8.819], [-1.886, 0.04, 8.83], [-5.76, 3.786, 8.862], [-9.682, -3.934, 8.941], [-9.533, 0.113, 8.961], [-3.843, 3.054, 10.005], [-3.806, 0.497, 10.076], [-11.536, 0.669, 10.04], [-7.734, -4.532, 10.088], [-7.722, 3.399, 10.119], [-11.547, -7.075, 10.125], [-11.602, -4.654, 10.148], [-7.635, 0.898, 10.198], [-3.541, -2.068, 11.116], [-13.436, -0.35, 11.236], [-5.79, -0.257, 11.266], [-6.014, -3.401, 11.327], [-13.493, -3.588, 11.269], [-11.188, -2.03, 11.728], [-3.756, 1.889, 12.058], [-11.474, 1.879, 12.116], [-8.042, -1.485, 12.384], [-1.782, -0.174, 12.48], [-5.45, 4.12, 12.588], [-10.382, -5.738, 12.781], [-8.677, 2.046, 12.814], [-4.606, -2.324, 13.749], [-14.302, -1.522, 13.735], [-1.806, 2.911, 13.903], [-5.625, 0.907, 13.932], [-10.922, 0.016, 14.176], [-7.927, -4.104, 14.284], [-10.681, -4.506, 15.363], [-8.209, 0.583, 15.262], [-5.54, 5.777, 14.938], [-0.374, 0.639, 15.026], [-9.354, -1.988, 15.329], [-6.998, 3.205, 14.988], [-13.034, 0.97, 16.338], [-6.601, -1.57, 16.307], [-4.1, 3.548, 16.075], [-12.3, -2.346, 16.226], [-9.667, 2.767, 16.401], [-3.265, 0.255, 16.031], [-3.871, 6.606, 17.369], [-9.037, -3.642, 17.672], [-6.473, 1.521, 17.453], [-12.432, -5.433, 17.484], [-9.865, -0.307, 17.626], [-7.267, 4.883, 17.332], [-12.643, -0.68, 18.684], [-6.265, -3.244, 18.753], [-3.681, 1.883, 18.497], [-2.398, 4.447, 18.612], [-11.361, 1.884, 18.798], [-4.929, -0.681, 18.542], [-11.172, -2.842, 19.927], [-8.569, 2.246, 19.848], [-2.16, -0.284, 19.62], [-10.302, -6.187, 19.809], [-7.775, -1.115, 19.959], [-5.181, 4.069, 19.667], [-2.007, 2.794, 20.955], [-10.943, 0.215, 21.22], [-4.593, -2.357, 20.984], [-14.281, -1.584, 21.07], [-7.932, -4.184, 21.261], [-5.377, 1.002, 20.899], [-10.819, -4.571, 22.272], [-8.04, 0.556, 22.306], [-5.675, 5.753, 21.955], [-0.513, 0.58, 21.928], [-9.505, -2.015, 22.351], [-6.836, 3.192, 22.049]]}}, {"contact_face": "(101)", "contact_strains_percent": [-1.2, -5.1], "area_angstrom2": 118.4, "formula": "Pb40Pd27Si144", "electron_barrier_eV": 0.7, "hole_barrier_eV": 0.42, "interface_energy_J_per_m2": 0.57, "k_mesh": [6, 2, 1], "largest_force_eV_per_angstrom": 0.077, "relaxation_settled": true, "thickest_mixed_layer_angstrom": 0.0, "contact_atoms": 67, "contact_atoms_over_3.6_angstrom_from_the_semiconductors": 44, "structure_from_the_learned_potential": {"lattice_angstrom": [[3.846, 3.846, 0.0], [-15.386, 15.386, 0.0], [-3.235, 3.396, 38.022]], "species": ["Pb", "Pb", "Pd", "Pb", "Pb", "Pd", "Pb", "Pb", "Pb", "Pb", "Pb", "Pb", "Pd", "Pb", "Pd", "Pd", "Pd", "Pb", "Pd", "Pd", "Pd", "Si", "Si", "Si", "Si", "Si", "Si", "Si", "Si", "Si", "Si", "Si", "Si", "Si", "Si", "Si", "Si", "Si", "Si", "Si", "Si", "Si", "Si", "Si", "Si", "Si", "Si", "Si", "Si", "Si", "Si", "Si", "Si", "Si", "Si", "Si", "Si", "Si", "Si", "Si", "Si", "Si", "Si", "Si", "Si", "Si", "Si", "Si", "Si", "Si", "Si", "Si", "Si", "Si", "Si", "Si", "Si", "Si", "Si", "Si", "Si", "Si", "Si", "Si", "Si", "Si", "Si", "Si", "Si", "Si", "Si", "Si", "Si", "Si", "Si", "Si", "Si", "Si", "Si", "Si", "Si", "Si", "Si", "Si", "Si", "Si", "Si", "Si", "Si", "Si", "Si", "Si", "Si", "Si", "Si", "Si", "Si", "Si", "Si", "Si", "Si", "Si", "Si", "Si", "Si", "Si", "Si", "Si", "Si", "Si", "Si", "Si", "Si", "Si", "Si", "Si", "Si", "Si", "Si", "Si", "Si", "Si", "Si", "Si", "Si", "Si", "Si", "Si", "Si", "Si", "Si", "Si", "Si", "Si", "Si", "Si", "Si", "Si", "Si", "Si", "Si", "Si", "Si", "Si", "Si", "Pd", "Pd", "Pd", "Pb", "Pd", "Pd", "Pb", "Pb", "Pd", "Pd", "Pb", "Pb", "Pb", "Pb", "Pb", "Pb", "Pd", "Pb", "Pd", "Pd", "Pb", "Pb", "Pb", "Pb", "Pb", "Pb", "Pd", "Pd", "Pd", "Pd", "Pb", "Pb", "Pb", "Pb", "Pb", "Pb", "Pb", "Pb", "Pd", "Pd", "Pd", "Pd", "Pb", "Pb", "Pb", "Pb"], "cartesian_positions_angstrom": [[-6.949, 11.594, -14.812], [-2.362, 8.493, -14.551], [0.575, 2.776, -14.394], [-12.426, 13.727, -14.168], [1.848, 5.379, -14.111], [-8.334, 9.162, -14.124], [-12.014, 17.68, -13.736], [-5.733, 8.006, -13.666], [-1.968, 5.229, -13.634], [-10.187, 11.261, -13.631], [-9.096, 14.296, -12.289], [0.787, 0.877, -12.158], [-11.746, 15.456, -12.129], [-4.742, 10.814, -12.219], [-3.399, 7.479, -12.148], [-7.733, 11.458, -12.153], [0.109, 4.015, -12.044], [-0.345, 7.502, -11.878], [-9.646, 17.219, -11.369], [-5.742, 13.322, -11.382], [-5.794, 5.986, -11.372], [0.018, 2.589, -10.147], [0.04, 5.32, -10.133], [-7.701, 10.252, -10.096], [-11.591, 14.166, -10.066], [-3.778, 8.875, -10.101], [-3.779, 6.418, -10.059], [-11.588, 16.595, -10.018], [-7.716, 12.717, -10.086], [-5.744, 9.583, -8.947], [-9.642, 13.455, -8.916], [-1.882, 1.965, -8.877], [1.896, 1.984, -8.858], [-1.872, 5.758, -8.84], [-9.649, 17.302, -8.823], [-5.779, 13.445, -8.853], [-5.737, 5.796, -8.828], [-9.703, 11.545, -7.511], [-13.538, 15.416, -7.497], [-5.701, 11.499, -7.524], [-9.55, 15.36, -7.499], [2.01, 3.888, -7.487], [-1.85, 7.696, -7.483], [-5.839, 7.721, -7.489], [-1.963, 3.852, -7.466], [-3.856, 11.539, -6.087], [-7.696, 11.534, -6.185], [-3.836, 3.846, -6.076], [-3.847, 7.698, -6.165], [0.006, 0.006, -6.07], [0.023, 3.852, -6.157], [-7.697, 15.383, -6.079], [-11.545, 15.383, -6.174], [-7.693, 9.616, -4.76], [-7.693, 13.462, -4.76], [-3.846, 5.77, -4.76], [-3.846, 9.616, -4.76], [0.0, 1.923, -4.76], [0.0, 5.77, -4.76], [-11.539, 13.462, -4.76], [-11.539, 17.309, -4.76], [-1.923, 9.616, -3.4], [-5.77, 9.616, -3.4], [-1.923, 1.923, -3.4], [-1.923, 5.77, -3.4], [-13.462, 13.462, -3.4], [1.923, 1.923, -3.4], [-9.616, 9.616, -3.4], [-9.616, 13.462, -3.4], [-5.77, 7.693, -2.04], [-5.77, 11.539, -2.04], [-1.923, 3.846, -2.04], [-1.923, 7.693, -2.04], [-13.462, 15.386, -2.04], [1.923, 3.846, -2.04], [-9.616, 11.539, -2.04], [-9.616, 15.386, -2.04], [-3.846, 3.846, -0.68], [-3.846, 7.693, -0.68], [0.0, 0.0, -0.68], [0.0, 3.846, -0.68], [-7.693, 15.386, -0.68], [-11.539, 15.386, -0.68], [-7.693, 7.693, -0.68], [-7.693, 11.539, -0.68], [-3.846, 5.77, 0.68], [-3.846, 9.616, 0.68], [0.0, 1.923, 0.68], [0.0, 5.77, 0.68], [-11.539, 13.462, 0.68], [-11.539, 17.309, 0.68], [-7.693, 9.616, 0.68], [-7.693, 13.462, 0.68], [-1.923, 1.923, 2.04], [-1.923, 5.77, 2.04], [-13.462, 13.462, 2.04], [1.923, 1.923, 2.04], [-9.616, 9.616, 2.04], [-9.616, 13.462, 2.04], [-1.923, 9.616, 2.04], [-5.77, 9.616, 2.04], [-1.923, 3.846, 3.4], [-1.923, 7.693, 3.4], [-13.462, 15.386, 3.4], [1.923, 3.846, 3.4], [-9.616, 11.539, 3.4], [-9.616, 15.386, 3.4], [-5.77, 7.693, 3.4], [-5.77, 11.539, 3.4], [0.0, 0.0, 4.76], [0.0, 3.846, 4.76], [-7.693, 15.386, 4.76], [-11.539, 15.386, 4.76], [-7.693, 7.693, 4.76], [-7.693, 11.539, 4.76], [-3.846, 3.846, 4.76], [-3.846, 7.693, 4.76], [-0.004, 1.916, 6.117], [-0.005, 5.775, 6.12], [-11.526, 13.465, 6.116], [-11.541, 17.31, 6.125], [-7.699, 9.616, 6.125], [-7.688, 13.457, 6.12], [-3.851, 5.767, 6.131], [-3.856, 9.616, 6.125], [-9.6, 17.3, 7.469], [1.918, 5.743, 7.478], [1.911, 1.932, 7.483], [-9.604, 13.459, 7.487], [-1.937, 9.603, 7.491], [-1.921, 5.78, 7.494], [-5.774, 13.439, 7.494], [-5.78, 9.636, 7.493], [-1.885, 3.826, 8.81], [-5.801, 7.699, 8.819], [-13.456, 15.382, 8.812], [-9.621, 11.521, 8.833], [-9.569, 15.388, 8.847], [1.877, 3.839, 8.879], [-1.94, 7.693, 8.891], [-5.791, 11.539, 8.909], [-3.776, 3.839, 10.16], [-11.517, 15.406, 10.148], [-11.539, 19.207, 10.158], [-3.926, 7.716, 10.222], [-7.672, 7.724, 10.242], [-11.496, 11.519, 10.244], [-7.757, 11.521, 10.252], [-0.05, 3.807, 10.294], [-3.88, 5.742, 11.523], [-11.52, 17.305, 11.53], [-11.438, 13.514, 11.526], [0.022, 5.811, 11.58], [0.03, 1.814, 11.616], [-3.929, 9.654, 11.598], [-7.735, 13.428, 11.64], [-7.732, 9.618, 11.673], [-1.992, 8.98, 12.753], [-1.954, 6.557, 12.805], [-13.375, 13.481, 12.812], [1.943, 5.298, 12.91], [-13.404, 17.085, 12.954], [-5.829, 13.103, 12.984], [-5.801, 9.966, 12.992], [-9.639, 13.825, 13.023], [-3.706, 5.401, 13.988], [0.074, 6.251, 14.121], [-12.695, 15.231, 14.318], [-1.247, 3.771, 14.543], [1.563, 3.561, 14.431], [-9.58, 15.683, 14.5], [-10.485, 11.425, 14.549], [-5.2, 7.795, 14.638], [-5.826, 11.527, 14.695], [-2.315, 7.889, 14.869], [-11.332, 17.989, 15.12], [-3.757, 10.459, 16.295], [-9.062, 13.641, 16.42], [-3.812, 4.128, 16.605], [-14.024, 16.704, 16.648], [-7.599, 10.524, 16.683], [-11.196, 15.835, 16.956], [1.603, 4.917, 17.035], [-6.269, 13.148, 16.883], [-0.646, 3.299, 17.234], [-12.529, 13.394, 17.123], [-3.245, 7.407, 17.468], [-10.557, 11.426, 18.711], [-6.038, 8.51, 18.764], [-1.204, 5.472, 18.959], [-11.644, 18.171, 18.802], [-8.132, 12.776, 19.14], [-3.504, 9.781, 19.196], [-2.577, 2.938, 19.379], [-12.97, 15.658, 19.306], [-5.449, 11.922, 19.378], [-4.68, 5.069, 19.688], [0.241, 2.244, 19.755], [-10.154, 14.929, 19.516], [-7.985, 10.557, 21.114], [-3.433, 7.53, 21.258], [1.487, 4.641, 21.328], [-12.724, 13.487, 21.184], [-5.391, 9.59, 21.489], [-0.698, 6.716, 21.566], [-14.792, 15.527, 21.666], [-9.97, 12.675, 21.399], [-6.761, 7.058, 21.893], [-1.977, 4.057, 22.007], [-12.379, 16.961, 21.965], [-7.426, 13.997, 21.887]]}, "structure_relaxed_in_r2scan": {"lattice_angstrom": [[3.846, 3.846, 0.0], [-15.386, 15.386, 0.0], [-3.195, 3.466, 37.983]], "species": ["Pb", "Pb", "Pd", "Pb", "Pb", "Pd", "Pb", "Pb", "Pb", "Pb", "Pb", "Pb", "Pd", "Pb", "Pd", "Pd", "Pd", "Pb", "Pd", "Pd", "Pd", "Si", "Si", "Si", "Si", "Si", "Si", "Si", "Si", "Si", "Si", "Si", "Si", "Si", "Si", "Si", "Si", "Si", "Si", "Si", "Si", "Si", "Si", "Si", "Si", "Si", "Si", "Si", "Si", "Si", "Si", "Si", "Si", "Si", "Si", "Si", "Si", "Si", "Si", "Si", "Si", "Si", "Si", "Si", "Si", "Si", "Si", "Si", "Si", "Si", "Si", "Si", "Si", "Si", "Si", "Si", "Si", "Si", "Si", "Si", "Si", "Si", "Si", "Si", "Si", "Si", "Si", "Si", "Si", "Si", "Si", "Si", "Si", "Si", "Si", "Si", "Si", "Si", "Si", "Si", "Si", "Si", "Si", "Si", "Si", "Si", "Si", "Si", "Si", "Si", "Si", "Si", "Si", "Si", "Si", "Si", "Si", "Si", "Si", "Si", "Si", "Si", "Si", "Si", "Si", "Si", "Si", "Si", "Si", "Si", "Si", "Si", "Si", "Si", "Si", "Si", "Si", "Si", "Si", "Si", "Si", "Si", "Si", "Si", "Si", "Si", "Si", "Si", "Si", "Si", "Si", "Si", "Si", "Si", "Si", "Si", "Si", "Si", "Si", "Si", "Si", "Si", "Si", "Si", "Si", "Pd", "Pd", "Pd", "Pb", "Pd", "Pd", "Pb", "Pb", "Pd", "Pd", "Pb", "Pb", "Pb", "Pb", "Pb", "Pb", "Pd", "Pb", "Pd", "Pd", "Pb", "Pb", "Pb", "Pb", "Pb", "Pb", "Pd", "Pd", "Pd", "Pd", "Pb", "Pb", "Pb", "Pb", "Pb", "Pb", "Pb", "Pb", "Pd", "Pd", "Pd", "Pd", "Pb", "Pb", "Pb", "Pb"], "cartesian_positions_angstrom": [[-6.963, 11.518, -14.796], [-2.384, 8.483, -14.548], [0.565, 2.743, -14.31], [-12.455, 13.776, -14.182], [1.875, 5.32, -14.065], [-8.382, 9.116, -14.058], [-12.012, 17.636, -13.716], [-5.766, 8.027, -13.668], [-1.932, 5.201, -13.599], [-10.227, 11.265, -13.592], [-9.142, 14.272, -12.299], [0.805, 0.778, -12.131], [-11.734, 15.43, -12.097], [-4.777, 10.79, -12.153], [-3.399, 7.498, -12.125], [-7.771, 11.482, -12.141], [0.128, 4.018, -11.953], [-0.355, 7.594, -11.913], [-9.626, 17.194, -11.355], [-5.735, 13.312, -11.366], [-5.817, 6.031, -11.348], [0.018, 2.497, -10.168], [0.034, 5.46, -10.161], [-7.71, 10.282, -10.055], [-11.598, 14.182, -10.011], [-3.772, 8.875, -10.074], [-3.788, 6.426, -10.035], [-11.561, 16.577, -9.973], [-7.714, 12.716, -10.06], [-5.744, 9.583, -8.942], [-9.637, 13.456, -8.903], [-1.886, 1.967, -8.879], [1.901, 1.977, -8.863], [-1.875, 5.768, -8.842], [-9.644, 17.296, -8.795], [-5.775, 13.437, -8.837], [-5.732, 5.8, -8.811], [-9.696, 11.541, -7.508], [-13.531, 15.418, -7.492], [-5.708, 11.496, -7.519], [-9.554, 15.355, -7.482], [2.0, 3.887, -7.493], [-1.852, 7.697, -7.484], [-5.835, 7.722, -7.481], [-1.956, 3.856, -7.474], [-3.857, 11.54, -6.085], [-7.696, 11.532, -6.186], [-3.833, 3.846, -6.081], [-3.843, 7.701, -6.167], [0.003, 0.007, -6.076], [0.02, 3.854, -6.162], [-7.695, 15.382, -6.078], [-11.544, 15.381, -6.169], [-7.693, 9.616, -4.76], [-7.693, 13.462, -4.76], [-3.846, 5.77, -4.76], [-3.846, 9.616, -4.76], [0.0, 1.923, -4.76], [0.0, 5.77, -4.76], [-11.539, 13.462, -4.76], [-11.539, 17.309, -4.76], [-1.923, 9.616, -3.4], [-5.77, 9.616, -3.4], [-1.923, 1.923, -3.4], [-1.923, 5.77, -3.4], [-13.462, 13.462, -3.4], [1.923, 1.923, -3.4], [-9.616, 9.616, -3.4], [-9.616, 13.462, -3.4], [-5.77, 7.693, -2.04], [-5.77, 11.539, -2.04], [-1.923, 3.846, -2.04], [-1.923, 7.693, -2.04], [-13.462, 15.386, -2.04], [1.923, 3.846, -2.04], [-9.616, 11.539, -2.04], [-9.616, 15.386, -2.04], [-3.846, 3.846, -0.68], [-3.846, 7.693, -0.68], [0.0, 0.0, -0.68], [0.0, 3.846, -0.68], [-7.693, 15.386, -0.68], [-11.539, 15.386, -0.68], [-7.693, 7.693, -0.68], [-7.693, 11.539, -0.68], [-3.846, 5.77, 0.68], [-3.846, 9.616, 0.68], [0.0, 1.923, 0.68], [0.0, 5.77, 0.68], [-11.539, 13.462, 0.68], [-11.539, 17.309, 0.68], [-7.693, 9.616, 0.68], [-7.693, 13.462, 0.68], [-1.923, 1.923, 2.04], [-1.923, 5.77, 2.04], [-13.462, 13.462, 2.04], [1.923, 1.923, 2.04], [-9.616, 9.616, 2.04], [-9.616, 13.462, 2.04], [-1.923, 9.616, 2.04], [-5.77, 9.616, 2.04], [-1.923, 3.846, 3.4], [-1.923, 7.693, 3.4], [-13.462, 15.386, 3.4], [1.923, 3.846, 3.4], [-9.616, 11.539, 3.4], [-9.616, 15.386, 3.4], [-5.77, 7.693, 3.4], [-5.77, 11.539, 3.4], [0.0, 0.0, 4.76], [0.0, 3.846, 4.76], [-7.693, 15.386, 4.76], [-11.539, 15.386, 4.76], [-7.693, 7.693, 4.76], [-7.693, 11.539, 4.76], [-3.846, 3.846, 4.76], [-3.846, 7.693, 4.76], [-0.005, 1.915, 6.117], [-0.007, 5.776, 6.121], [-11.526, 13.464, 6.118], [-11.54, 17.311, 6.126], [-7.696, 9.616, 6.128], [-7.691, 13.456, 6.121], [-3.849, 5.766, 6.133], [-3.853, 9.616, 6.126], [-9.6, 17.3, 7.471], [1.917, 5.745, 7.476], [1.912, 1.932, 7.482], [-9.606, 13.457, 7.489], [-1.935, 9.6, 7.494], [-1.92, 5.781, 7.497], [-5.776, 13.436, 7.491], [-5.776, 9.637, 7.495], [-1.882, 3.824, 8.811], [-5.794, 7.698, 8.82], [-13.452, 15.382, 8.814], [-9.622, 11.514, 8.833], [-9.573, 15.386, 8.849], [1.877, 3.842, 8.875], [-1.939, 7.693, 8.893], [-5.786, 11.539, 8.908], [-3.777, 3.838, 10.155], [-11.515, 15.402, 10.158], [-11.541, 19.211, 10.152], [-3.919, 7.713, 10.226], [-7.67, 7.719, 10.237], [-11.5, 11.514, 10.242], [-7.751, 11.515, 10.244], [-0.046, 3.816, 10.293], [-3.869, 5.736, 11.514], [-11.514, 17.314, 11.523], [-11.447, 13.501, 11.534], [0.024, 5.815, 11.574], [0.046, 1.826, 11.606], [-3.925, 9.65, 11.599], [-7.738, 13.42, 11.627], [-7.728, 9.611, 11.66], [-1.981, 8.984, 12.723], [-1.954, 6.56, 12.774], [-13.384, 13.517, 12.815], [1.948, 5.339, 12.892], [-13.393, 17.112, 12.937], [-5.826, 13.139, 12.96], [-5.801, 9.905, 12.992], [-9.63, 13.794, 13.014], [-3.715, 5.409, 13.995], [0.09, 6.292, 14.113], [-12.698, 15.272, 14.298], [-1.253, 3.82, 14.538], [1.566, 3.592, 14.395], [-9.592, 15.667, 14.457], [-10.508, 11.397, 14.573], [-5.229, 7.759, 14.689], [-5.854, 11.531, 14.642], [-2.319, 7.875, 14.832], [-11.335, 17.99, 15.11], [-3.827, 10.511, 16.324], [-9.105, 13.63, 16.376], [-3.836, 4.169, 16.597], [-14.03, 16.694, 16.637], [-7.624, 10.538, 16.684], [-11.178, 15.822, 16.931], [1.619, 4.902, 17.05], [-6.306, 13.146, 16.85], [-0.655, 3.292, 17.212], [-12.545, 13.402, 17.089], [-3.217, 7.446, 17.448], [-10.553, 11.423, 18.723], [-6.01, 8.529, 18.783], [-1.193, 5.45, 18.942], [-11.658, 18.166, 18.806], [-8.15, 12.786, 19.11], [-3.483, 9.799, 19.204], [-2.595, 2.942, 19.391], [-12.973, 15.638, 19.281], [-5.464, 11.928, 19.34], [-4.66, 5.082, 19.711], [0.23, 2.202, 19.745], [-10.162, 14.93, 19.515], [-7.98, 10.543, 21.073], [-3.414, 7.561, 21.309], [1.524, 4.613, 21.295], [-12.724, 13.481, 21.143], [-5.382, 9.606, 21.548], [-0.694, 6.694, 21.553], [-14.757, 15.517, 21.756], [-9.965, 12.672, 21.417], [-6.748, 7.068, 21.898], [-2.017, 4.078, 22.012], [-12.362, 16.96, 21.957], [-7.42, 14.016, 21.867]]}}, {"contact_face": "(101)", "contact_strains_percent": [0.7, -6.8], "area_angstrom2": 88.8, "formula": "Pb30Pd21Si109", "electron_barrier_eV": 0.69, "hole_barrier_eV": 0.43, "interface_energy_J_per_m2": 0.51, "k_mesh": [6, 2, 1], "largest_force_eV_per_angstrom": 0.092, "relaxation_settled": true, "thickest_mixed_layer_angstrom": 1.0, "contact_atoms": 51, "contact_atoms_over_3.6_angstrom_from_the_semiconductors": 30, "structure_from_the_learned_potential": {"lattice_angstrom": [[3.846, 3.846, 0.0], [-11.539, 11.539, 0.0], [-1.039, -1.436, 38.165]], "species": ["Pb", "Pb", "Pb", "Pd", "Pb", "Pb", "Pd", "Pb", "Pb", "Pb", "Pd", "Pd", "Pb", "Pd", "Si", "Pd", "Pd", "Pd", "Si", "Si", "Si", "Si", "Si", "Si", "Si", "Si", "Si", "Si", "Si", "Si", "Si", "Si", "Si", "Si", "Si", "Si", "Si", "Si", "Si", "Si", "Si", "Si", "Si", "Si", "Si", "Si", "Si", "Si", "Si", "Si", "Si", "Si", "Si", "Si", "Si", "Si", "Si", "Si", "Si", "Si", "Si", "Si", "Si", "Si", "Si", "Si", "Si", "Si", "Si", "Si", "Si", "Si", "Si", "Si", "Si", "Si", "Si", "Si", "Si", "Si", "Si", "Si", "Si", "Si", "Si", "Si", "Si", "Si", "Si", "Si", "Si", "Si", "Si", "Si", "Si", "Si", "Si", "Si", "Si", "Si", "Si", "Si", "Si", "Si", "Si", "Si", "Si", "Si", "Si", "Si", "Si", "Si", "Si", "Si", "Si", "Si", "Si", "Si", "Si", "Si", "Si", "Si", "Si", "Si", "Si", "Si", "Pd", "Pd", "Pb", "Pd", "Pd", "Pb", "Pd", "Pb", "Pb", "Pb", "Pb", "Pb", "Pb", "Pd", "Pd", "Pb", "Pb", "Pb", "Pb", "Pd", "Pd", "Pd", "Pb", "Pb", "Pb", "Pb", "Pb", "Pb", "Pd", "Pd", "Pd", "Pb", "Pb", "Pb"], "cartesian_positions_angstrom": [[-4.46, 6.035, -17.335], [0.783, 3.631, -17.064], [-5.578, 12.298, -17.163], [-7.072, 9.987, -17.1], [-9.209, 11.907, -16.715], [-4.0, 9.219, -16.641], [-0.706, 1.32, -16.543], [0.818, 7.027, -16.088], [-7.879, 14.28, -15.154], [-2.013, 6.148, -14.894], [-5.646, 5.72, -14.832], [-9.152, 9.8, -14.504], [-6.364, 9.604, -14.416], [1.153, 1.748, -14.312], [-1.25, 1.688, -14.205], [-3.988, 7.94, -14.043], [-1.778, 3.846, -13.259], [0.369, 5.595, -13.23], [-5.729, 11.873, -13.005], [-9.597, 11.508, -12.891], [1.899, 3.567, -12.874], [-5.811, 7.044, -12.797], [-1.932, 8.428, -12.736], [-3.712, 3.851, -11.792], [-7.628, 11.64, -11.589], [-3.886, 11.528, -11.59], [-0.108, 3.819, -11.583], [-7.685, 15.301, -11.532], [-3.863, 7.714, -11.518], [-0.013, 5.811, -10.285], [-7.643, 9.652, -10.262], [-3.755, 5.724, -10.271], [-0.031, 1.887, -10.228], [-3.907, 9.64, -10.172], [-7.692, 13.455, -10.118], [-5.736, 5.76, -8.914], [1.896, 5.773, -8.875], [-9.568, 9.625, -8.85], [-1.893, 5.777, -8.854], [1.888, 1.924, -8.834], [-5.794, 9.629, -8.803], [-1.917, 7.706, -7.505], [-5.761, 7.67, -7.502], [-1.916, 3.847, -7.498], [1.902, 3.857, -7.49], [-9.616, 11.541, -7.475], [-5.757, 11.558, -7.467], [-7.677, 7.686, -6.12], [-7.69, 11.548, -6.117], [-3.844, 3.85, -6.132], [-3.84, 7.694, -6.131], [-11.55, 11.537, -6.128], [-0.007, 3.846, -6.119], [-7.693, 9.616, -4.76], [-7.693, 13.462, -4.76], [-3.846, 5.77, -4.76], [-3.846, 9.616, -4.76], [0.0, 1.923, -4.76], [0.0, 5.77, -4.76], [-5.77, 5.77, -3.4], [-5.77, 9.616, -3.4], [-1.923, 1.923, -3.4], [-1.923, 5.77, -3.4], [-9.616, 9.616, -3.4], [-9.616, 13.462, -3.4], [-5.77, 7.693, -2.04], [-5.77, 11.539, -2.04], [-1.923, 3.846, -2.04], [-1.923, 7.693, -2.04], [-9.616, 11.539, -2.04], [1.923, 3.846, -2.04], [-3.846, 3.846, -0.68], [-3.846, 7.693, -0.68], [-11.539, 11.539, -0.68], [0.0, 3.846, -0.68], [-7.693, 7.693, -0.68], [-7.693, 11.539, -0.68], [-3.846, 5.77, 0.68], [-3.846, 9.616, 0.68], [0.0, 1.923, 0.68], [0.0, 5.77, 0.68], [-7.693, 9.616, 0.68], [-7.693, 13.462, 0.68], [-1.923, 1.923, 2.04], [-1.923, 5.77, 2.04], [-9.616, 9.616, 2.04], [-9.616, 13.462, 2.04], [-5.77, 5.77, 2.04], [-5.77, 9.616, 2.04], [-1.923, 3.846, 3.4], [-1.923, 7.693, 3.4], [-9.616, 11.539, 3.4], [1.923, 3.846, 3.4], [-5.77, 7.693, 3.4], [-5.77, 11.539, 3.4], [-11.539, 11.539, 4.76], [0.0, 3.846, 4.76], [-7.693, 7.693, 4.76], [-7.693, 11.539, 4.76], [-3.846, 3.846, 4.76], [-3.846, 7.693, 4.76], [-0.012, 1.917, 6.141], [0.014, 5.768, 6.108], [-7.709, 9.622, 6.161], [-7.71, 13.46, 6.096], [-3.873, 5.774, 6.155], [-3.807, 9.614, 6.096], [-5.702, 9.625, 7.438], [-1.904, 5.767, 7.45], [-9.601, 13.438, 7.474], [1.904, 5.748, 7.518], [-9.692, 9.656, 7.514], [-1.96, 9.613, 7.563], [-5.811, 11.527, 8.8], [-1.903, 3.875, 8.829], [-5.735, 7.762, 8.87], [1.937, 3.779, 8.871], [-1.884, 7.632, 8.883], [-9.729, 11.583, 8.918], [-7.773, 10.934, 10.046], [-7.721, 8.502, 10.081], [-3.794, 7.306, 10.212], [0.002, 3.601, 10.215], [-3.797, 3.882, 10.247], [-0.088, 0.241, 10.336], [0.779, 5.67, 11.234], [-5.67, 11.256, 11.266], [-5.662, 8.26, 11.408], [-3.115, 9.636, 11.764], [-0.742, 1.95, 11.84], [-4.081, 5.648, 11.845], [-7.264, 13.514, 12.093], [-8.057, 9.792, 12.138], [-1.512, 4.783, 12.549], [-10.073, 12.782, 13.698], [-5.687, 10.128, 13.846], [-0.332, 7.41, 13.981], [1.65, 4.597, 14.217], [-3.86, 7.19, 14.343], [-2.314, 9.477, 14.413], [-0.742, 3.092, 14.586], [-9.077, 9.726, 14.727], [-1.665, 5.236, 16.226], [-8.132, 14.318, 16.262], [-6.841, 7.796, 16.136], [0.921, 6.544, 16.553], [-9.469, 11.839, 16.615], [-4.314, 9.121, 16.521], [-0.077, 2.203, 17.138], [-6.627, 11.158, 16.833], [-1.326, 8.592, 16.938], [1.188, 4.589, 18.781], [-9.107, 9.599, 18.468], [-3.898, 7.09, 18.519], [-11.374, 11.609, 19.016], [-6.229, 9.025, 18.753], [-1.002, 6.484, 18.788], [-8.806, 12.92, 19.386], [-3.704, 10.342, 19.205], [-2.427, 4.084, 19.487]]}, "structure_relaxed_in_r2scan": {"lattice_angstrom": [[3.846, 3.846, 0.0], [-11.539, 11.539, 0.0], [-0.996, -1.447, 38.15]], "species": ["Pb", "Pb", "Pb", "Pd", "Pb", "Pb", "Pd", "Pb", "Pb", "Pb", "Pd", "Pd", "Pb", "Pd", "Si", "Pd", "Pd", "Pd", "Si", "Si", "Si", "Si", "Si", "Si", "Si", "Si", "Si", "Si", "Si", "Si", "Si", "Si", "Si", "Si", "Si", "Si", "Si", "Si", "Si", "Si", "Si", "Si", "Si", "Si", "Si", "Si", "Si", "Si", "Si", "Si", "Si", "Si", "Si", "Si", "Si", "Si", "Si", "Si", "Si", "Si", "Si", "Si", "Si", "Si", "Si", "Si", "Si", "Si", "Si", "Si", "Si", "Si", "Si", "Si", "Si", "Si", "Si", "Si", "Si", "Si", "Si", "Si", "Si", "Si", "Si", "Si", "Si", "Si", "Si", "Si", "Si", "Si", "Si", "Si", "Si", "Si", "Si", "Si", "Si", "Si", "Si", "Si", "Si", "Si", "Si", "Si", "Si", "Si", "Si", "Si", "Si", "Si", "Si", "Si", "Si", "Si", "Si", "Si", "Si", "Si", "Si", "Si", "Si", "Si", "Si", "Si", "Pd", "Pd", "Pb", "Pd", "Pd", "Pb", "Pd", "Pb", "Pb", "Pb", "Pb", "Pb", "Pb", "Pd", "Pd", "Pb", "Pb", "Pb", "Pb", "Pd", "Pd", "Pd", "Pb", "Pb", "Pb", "Pb", "Pb", "Pb", "Pd", "Pd", "Pd", "Pb", "Pb", "Pb"], "cartesian_positions_angstrom": [[-4.41, 6.077, -17.293], [0.791, 3.632, -17.043], [-5.64, 12.258, -17.164], [-7.165, 9.963, -17.027], [-9.257, 11.918, -16.713], [-3.964, 9.241, -16.61], [-0.692, 1.314, -16.568], [0.776, 7.008, -16.159], [-7.885, 14.244, -15.14], [-1.995, 6.096, -14.855], [-5.63, 5.73, -14.8], [-9.158, 9.79, -14.48], [-6.366, 9.572, -14.386], [1.141, 1.79, -14.297], [-1.265, 1.654, -14.249], [-3.948, 7.913, -14.028], [-1.782, 3.8, -13.22], [0.367, 5.543, -13.293], [-5.724, 11.854, -12.985], [-9.616, 11.529, -12.895], [1.88, 3.572, -12.851], [-5.783, 7.03, -12.765], [-1.917, 8.428, -12.713], [-3.712, 3.827, -11.767], [-7.643, 11.632, -11.591], [-3.873, 11.522, -11.586], [-0.098, 3.844, -11.536], [-7.695, 15.312, -11.528], [-3.851, 7.71, -11.504], [-0.003, 5.81, -10.246], [-7.64, 9.646, -10.268], [-3.752, 5.717, -10.269], [-0.036, 1.889, -10.221], [-3.9, 9.637, -10.168], [-7.694, 13.453, -10.123], [-5.734, 5.762, -8.913], [1.905, 5.775, -8.857], [-9.566, 9.619, -8.856], [-1.896, 5.782, -8.842], [1.89, 1.922, -8.83], [-5.792, 9.629, -8.805], [-1.916, 7.713, -7.5], [-5.762, 7.671, -7.502], [-1.911, 3.851, -7.492], [1.902, 3.853, -7.486], [-9.616, 11.533, -7.482], [-5.76, 11.556, -7.469], [-7.681, 7.685, -6.122], [-7.692, 11.55, -6.119], [-3.841, 3.851, -6.131], [-3.841, 7.696, -6.132], [-11.546, 11.536, -6.129], [-0.005, 3.846, -6.115], [-7.693, 9.616, -4.76], [-7.693, 13.462, -4.76], [-3.846, 5.77, -4.76], [-3.846, 9.616, -4.76], [0.0, 1.923, -4.76], [0.0, 5.77, -4.76], [-5.77, 5.77, -3.4], [-5.77, 9.616, -3.4], [-1.923, 1.923, -3.4], [-1.923, 5.77, -3.4], [-9.616, 9.616, -3.4], [-9.616, 13.462, -3.4], [-5.77, 7.693, -2.04], [-5.77, 11.539, -2.04], [-1.923, 3.846, -2.04], [-1.923, 7.693, -2.04], [-9.616, 11.539, -2.04], [1.923, 3.846, -2.04], [-3.846, 3.846, -0.68], [-3.846, 7.693, -0.68], [-11.539, 11.539, -0.68], [0.0, 3.846, -0.68], [-7.693, 7.693, -0.68], [-7.693, 11.539, -0.68], [-3.846, 5.77, 0.68], [-3.846, 9.616, 0.68], [0.0, 1.923, 0.68], [0.0, 5.77, 0.68], [-7.693, 9.616, 0.68], [-7.693, 13.462, 0.68], [-1.923, 1.923, 2.04], [-1.923, 5.77, 2.04], [-9.616, 9.616, 2.04], [-9.616, 13.462, 2.04], [-5.77, 5.77, 2.04], [-5.77, 9.616, 2.04], [-1.923, 3.846, 3.4], [-1.923, 7.693, 3.4], [-9.616, 11.539, 3.4], [1.923, 3.846, 3.4], [-5.77, 7.693, 3.4], [-5.77, 11.539, 3.4], [-11.539, 11.539, 4.76], [0.0, 3.846, 4.76], [-7.693, 7.693, 4.76], [-7.693, 11.539, 4.76], [-3.846, 3.846, 4.76], [-3.846, 7.693, 4.76], [-0.006, 1.916, 6.139], [0.024, 5.769, 6.105], [-7.712, 9.624, 6.159], [-7.698, 13.461, 6.093], [-3.871, 5.772, 6.151], [-3.807, 9.611, 6.097], [-5.707, 9.619, 7.432], [-1.899, 5.768, 7.44], [-9.589, 13.443, 7.467], [1.912, 5.753, 7.513], [-9.686, 9.658, 7.52], [-1.958, 9.614, 7.558], [-5.806, 11.52, 8.787], [-1.891, 3.879, 8.822], [-5.73, 7.757, 8.859], [1.943, 3.785, 8.861], [-1.878, 7.632, 8.878], [-9.722, 11.591, 8.92], [-7.758, 10.919, 10.017], [-7.717, 8.492, 10.034], [-3.801, 7.316, 10.196], [0.01, 3.632, 10.208], [-3.79, 3.892, 10.227], [-0.083, 0.257, 10.319], [0.783, 5.693, 11.221], [-5.668, 11.256, 11.264], [-5.644, 8.288, 11.404], [-3.128, 9.668, 11.756], [-0.725, 1.974, 11.819], [-4.084, 5.649, 11.83], [-7.317, 13.5, 12.067], [-8.059, 9.76, 12.096], [-1.534, 4.774, 12.556], [-10.068, 12.807, 13.648], [-5.763, 10.191, 13.848], [-0.36, 7.408, 13.951], [1.625, 4.63, 14.174], [-3.857, 7.22, 14.344], [-2.296, 9.496, 14.395], [-0.712, 3.076, 14.585], [-9.144, 9.75, 14.658], [-1.672, 5.231, 16.229], [-8.132, 14.32, 16.264], [-6.884, 7.796, 16.113], [0.913, 6.534, 16.495], [-9.459, 11.826, 16.586], [-4.327, 9.112, 16.502], [-0.058, 2.207, 17.152], [-6.606, 11.14, 16.881], [-1.315, 8.586, 16.937], [1.193, 4.612, 18.76], [-9.102, 9.612, 18.475], [-3.886, 7.095, 18.508], [-11.392, 11.616, 19.005], [-6.208, 8.978, 18.733], [-0.999, 6.493, 18.798], [-8.809, 12.907, 19.37], [-3.698, 10.34, 19.234], [-2.404, 4.07, 19.492]]}}], "notes_on_the_results": {"notes": ["the search could add or remove atoms at the chemical potentials given, as if from a reservoir, and the interface energy includes what that gained; had the two crystals been their only source, with pure elements left over, the same cells would give 0.72 J/m², or less if those elements reacted in turn"]}, "run_times": ["structure search with the learned potential PET-MAD, 3 runs (160 to 211 atoms): 475 to 762 s each on 16 vCPUs (AMD EPYC, Intel Xeon).", "r²SCAN relaxation in our DFT code, 3 runs (160 to 211 atoms): 297 to 701 s each on 16 vCPUs (AMD EPYC).", "r²SCAN single point in our DFT code (208 atoms): 363 s on 60 vCPUs (Intel Xeon).", "r²SCAN single point in our DFT code (211 atoms): 384 s on 60 vCPUs (AMD EPYC).", "r²SCAN single point in our DFT code (160 atoms): 271 s on 16 vCPUs (Intel Xeon)."]}